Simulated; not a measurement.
{"title": "PH₂C(CH₃)₃(g) → PHC(CH₃)₃* + H*, at the two atoms of one dimer (bare As and bare As) on GaAs(001)-c(4×4)β", "sort": "dissociative adsorption", "process": "epitaxy on GaAs from the vapour, or its doping, pretreatment or contamination", "equation": "PH₂C(CH₃)₃(g) → PHC(CH₃)₃* + H*", "surface": "GaAs(001)-c(4×4)β: blocks of three As dimers on a whole layer of As. It is clean. The site is the two atoms of one dimer (As and As), which are bare. That dimer is the middle one of its block. In the equation, * marks a group on the surface.", "molecules": ["tert-butylphosphine"], "series": [{"series": "dissociative adsorption, as the reaction changes (crystal: GaAs; face: (001)-c(4×4)β; cover of the other sites: none; at the two atoms of one dimer (bare As and bare As))", "what_changes": "the reaction", "here": "PH₂C(CH₃)₃(g) → PHC(CH₃)₃* + H*"}, {"series": "dissociative adsorption, as the crystal changes (reaction: PH₂C(CH₃)₃(g) → PHC(CH₃)₃* + H*; face: (001)-c(4×4)β; cover of the other sites: none; at the two atoms of one dimer (bare As and bare As))", "what_changes": "the crystal", "here": "GaAs"}, {"series": "dissociative adsorption, as the face changes (reaction: PH₂C(CH₃)₃(g) → PHC(CH₃)₃* + H*; crystal: GaAs; cover of the other sites: none)", "what_changes": "the face", "here": "(001)-c(4×4)β, at the two atoms of one dimer (bare As and bare As)"}], "method": {"slab": "The slab has 8 atomic layers, and was built at the bulk's r²SCAN+rVV10 lattice constants. Its lowest two layers are held, as is the underside's ending of H on three dangling bonds in four. The top's reconstruction and cover were chosen, and weren't tested against others. For this record DFT relaxed all but the 28 held atoms of the slab's 74 (Ga₂₄As₃₈H₁₂), in a periodic cell of 11.30 by 11.30 Å at 90° (1.28 nm²) that is 30 Å high.", "dft": "Plane-wave PAW DFT in our DFT code, with a cutoff of 510 eV (around which the plane waves fade out), a 2×2 mesh of k-points shifted from Γ by 0.5 and 0.5 of a step, Gaussian smearing of 0.02 eV and a dipole correction. Each gas is one molecule in a box, at the same cutoff. Structures were converged on r²SCAN+rVV10's own forces, to 0.03 eV/Å unless a doubt says otherwise, by our optimiser, in which a learned potential only chooses the next point. Each energy is then a single point with a search for lower electronic states, magnetic ones included. The values in HSE06-D3(BJ), rev-vdW-DF2 and RPBE are such single points on r²SCAN+rVV10's structures, and not those methods' own minima or saddles. RPBE has no dispersion term, so can put a state that dispersion binds, as it does a large adsorbed molecule, far too high.", "search": "Paths were searched with the potential PET-MAD (PET-MAD-S 1.6, learned from r²SCAN without spin), with D3(BJ) added. From 2 choices of reacting atoms it relaxed 112 poses with the bonds half made, tried to climb from 18 of them to saddles, and drove the bonds from 10 other starts, and found 9 paths, repeats included. 5 of the lowest paths were then tried in DFT. The record gives one that runs downhill from the gas if there is one, and otherwise the lowest, preferring those without side reactions. Each saddle has a negative curvature in DFT, and was followed down on both sides. A lower path, or another reaction altogether, may exist. Any barrier between the gas and the path's start wasn't searched for in DFT.", "zero_point_terms": "They are harmonic, from the vibrations of 10 atoms at and around the reacting bonds, with all the others held. Each is for r²SCAN+rVV10's own states, and needn't suit a method whose value is between others. None is given for a value whose free molecule isn't wholly among those atoms.", "warnings": "The optimiser's points go through the program's interface for dynamics, which can warn of a trajectory's energy whenever the search jumps to an unrelated structure. A real change of electronic state at a given structure shows against its single point, and is then listed as a doubt."}, "known_errors": ["This sort of step missed our check against measurements. Against 3 measured activation energies of hydrides' and HCl's sticking on Si(001) and Ge(001), with zero-point terms added and the lowest of our mechanisms for each, r²SCAN+rVV10 was off by 0.33 eV on average (98% of their mean size), and too low in each. On the same structures the error was 0.26 eV (77%) in HSE06-D3(BJ), 0.21 eV (62%) in rev-vdW-DF2, 0.19 eV (57%) in RPBE. An apparent activation energy of sticking is only a rough measure of the saddle's energy from the gas.", "In 94 random steps of this kind, a second search with two to four times the tries found a path more than 0.1 eV lower, or one with no barrier, in 6, where barriers averaged 1.0 eV. Six slower ones hadn't ended, and neither search can find a mechanism that wasn't among its routes.", "On our structures, mostly of non-metals, VASP's single points repeated 133 of r²SCAN+rVV10's barriers to 0.008 eV on average (1% of their mean size), and 159 reaction energies to 0.012 eV (1%). A finer k-mesh moved such values by under 0.01 eV on average (under 1%), and by 0.17 eV at most.", "Energies are electronic ones, extrapolated to no smearing, with no zero-point, thermal or entropy terms and no spin–orbit coupling. They hold for this slab and coverage, and the slab's size wasn't varied for this case."], "doubts": ["Some of these results are doubtful; see the notes after them."], "reacting_bonds": {"site_and_mechanism": "PHC(CH₃)₃ goes to a surface As atom and H to the other", "bonds_to_form": ["P75–As4", "H89–As6"], "bonds_to_break": ["P75–H89"], "bonds_free_to_break_or_stay": ["As4–As6"]}, "outcome": "One saddle was found on the path.", "values": [{"quantity": "barrier", "definition": "The energy of the saddle less that of the adsorbed complex. The path itself starts 0.05 eV above the latter, and no barrier between those two was calculated.", "eV": {"r²SCAN+rVV10": 1.94, "HSE06-D3(BJ)": 2.06, "rev-vdW-DF2": 1.85, "RPBE": 1.83}, "agreement": "The slab's 3 methods with dispersion span 0.21 eV, or 11% of r²SCAN+rVV10's value.", "zero_point_term_to_add_eV": {"r²SCAN+rVV10": -0.1}}, {"quantity": "saddle's energy from the gas", "definition": "The energy of the saddle less that of the reactants apart. It's negative where the saddle lies below the gas's level.", "eV": {"r²SCAN+rVV10": 1.45, "HSE06-D3(BJ)": 1.38, "rev-vdW-DF2": 1.39, "RPBE": 2.07}, "agreement": "The slab's 3 methods with dispersion agree on the sign, and span 0.07 eV, or 5% of r²SCAN+rVV10's value. RPBE, without dispersion, has the same sign as r²SCAN+rVV10."}, {"quantity": "reverse barrier", "definition": "The energy of the saddle less that of the path's end.", "eV": {"r²SCAN+rVV10": 0.52, "HSE06-D3(BJ)": 0.62, "rev-vdW-DF2": 0.49, "RPBE": 0.45}, "agreement": "The slab's 3 methods with dispersion span 0.13 eV, or 25% of r²SCAN+rVV10's value.", "zero_point_term_to_add_eV": {"r²SCAN+rVV10": -0.06}}, {"quantity": "largest rise", "definition": "Each method's own largest rise from one state to a later one, between the reactants and the products, among the states that it calculated. In r²SCAN+rVV10 it's from the adsorbed complex to the saddle.", "eV": {"r²SCAN+rVV10": 1.94, "HSE06-D3(BJ)": 2.06, "rev-vdW-DF2": 1.85, "RPBE": 2.07}, "agreement": "The slab's 3 methods with dispersion span 0.21 eV, or 11% of r²SCAN+rVV10's value.", "zero_point_term_to_add_eV": {"r²SCAN+rVV10": -0.1}}, {"quantity": "adsorption energy", "definition": "The energy of the adsorbed complex less that of the reactants apart. It's negative where the gas binds, before it reacts. Only places near the reacting sites were searched.", "eV": {"r²SCAN+rVV10": -0.49, "HSE06-D3(BJ)": -0.68, "rev-vdW-DF2": -0.46, "RPBE": 0.24}, "agreement": "The slab's 3 methods with dispersion agree on the sign, and span 0.22 eV, or 45% of r²SCAN+rVV10's value. RPBE, without dispersion, has the opposite sign to r²SCAN+rVV10."}, {"quantity": "reaction energy", "definition": "The energy of the path's end less that of the reactants apart. It's negative where the step releases energy. The product is the minimum in which this path ends, and may not be the lowest.", "eV": {"r²SCAN+rVV10": 0.92, "HSE06-D3(BJ)": 0.76, "rev-vdW-DF2": 0.91, "RPBE": 1.62}, "agreement": "The slab's 3 methods with dispersion agree on the sign, and span 0.16 eV, or 17% of r²SCAN+rVV10's value. RPBE, without dispersion, has the same sign as r²SCAN+rVV10."}, {"quantity": "reaction energy to the lowest product found", "definition": "The same equation's energy, to the lowest product of a separate search over sites and conformers, which a learned potential proposed and DFT relaxed. No path to that product was calculated. This case's series take this value. Its route or site, before it relaxed: PHC(CH₃)₃ goes to a surface As atom and H to the other. In it As4 is bonded to H89, As11 and As10; As6 is bonded to P75, As12 and As14; P75 is bonded to H90, C76 and As6; H89 is bonded to As4.", "eV": {"r²SCAN+rVV10": -0.49, "HSE06-D3(BJ)": -0.74, "rev-vdW-DF2": -0.33, "RPBE": 0.56}, "agreement": "The slab's 3 methods with dispersion agree on the sign, and span 0.41 eV, or 84% of r²SCAN+rVV10's value. RPBE, without dispersion, has the opposite sign to r²SCAN+rVV10."}], "rate_constants": {"about": "log₁₀ of rates in s⁻¹ over one saddle at one site, by harmonic transition-state theory. Each takes its method's energies, and r²SCAN+rVV10's quantum vibrations of the atoms that the zero-point terms cover, with those under 50 cm⁻¹ raised to that. The spread is that of the methods with dispersion. It isn't the whole error, since tunnelling, other paths, anharmonic motion and the other atoms' entropy are left out. None is given where a barrier is too low for the theory, or from a molecule that the method binds by under 3kT. They haven't been checked against measurements, and aren't rates of growth or etching.", "tables": [{"of": "From the adsorbed complex over the saddle. The molecule can desorb instead, so this doesn't rank gases by how readily they react.", "rates": [{"celsius": 400, "log10_per_second": {"r²SCAN+rVV10": -1.1, "HSE06-D3(BJ)": -2.1, "rev-vdW-DF2": -0.5, "RPBE": null}, "spread_in_decades": 1.6}, {"celsius": 550, "log10_per_second": {"r²SCAN+rVV10": 1.4, "HSE06-D3(BJ)": 0.6, "rev-vdW-DF2": 1.9, "RPBE": null}, "spread_in_decades": 1.3}, {"celsius": 700, "log10_per_second": {"r²SCAN+rVV10": 3.2, "HSE06-D3(BJ)": 2.5, "rev-vdW-DF2": 3.6, "RPBE": null}, "spread_in_decades": 1.1}]}, {"of": "Backwards from the path's end over the saddle.", "rates": [{"celsius": 400, "log10_per_second": {"r²SCAN+rVV10": 9.3, "HSE06-D3(BJ)": 8.6, "rev-vdW-DF2": 9.6, "RPBE": 9.9}, "spread_in_decades": 1.0}, {"celsius": 550, "log10_per_second": {"r²SCAN+rVV10": 10.0, "HSE06-D3(BJ)": 9.4, "rev-vdW-DF2": 10.2, "RPBE": 10.4}, "spread_in_decades": 0.8}, {"celsius": 700, "log10_per_second": {"r²SCAN+rVV10": 10.5, "HSE06-D3(BJ)": 10.0, "rev-vdW-DF2": 10.7, "RPBE": 10.8}, "spread_in_decades": 0.7}]}]}, "states": {"about": "All of these are r²SCAN+rVV10's, unless a key names another method. An atom's number is its place in the cell, and a bonded neighbour is any atom within about 1.3 times the sum of the covalent radii, which at a saddle can be a mere contact. Energies count from the surface before the step, with any arriving gas far away. An imaginary wavenumber is from DFT's curvature along a direction that the optimiser's model gave, so its size is a lower limit. Stiff vibrations are the harmonic ones above 1300 cm⁻¹, of the atoms around the reacting bonds alone. Bader's charges are left out where their basins were doubtful, and on a slab with covalent bonds between like atoms, where their signs can mislead. Löwdin's are on another scale, and are too positive by the electrons that their orbitals miss, as their mean shows. A slab's gap and edges are those of the whole thin slab at its k-points, surface states and underside included, so they aren't the material's own. Those points omit Γ, so they can overstate even the slab's gap, and serve only to compare states. Where a molecule has no bound empty level, its LUMO is a state of its box. The dipole is the whole cell's, and is positive where its positive end is on top.", "in_order": [{"state": "the surface before the step", "is": "a minimum", "lengths_Å": {"As4–As6": 2.57}, "bonded_neighbours_Å": {"As4": "As10 2.50, As11 2.50, As6 2.57", "As6": "As12 2.50, As14 2.50, As4 2.57"}, "loewdin_charges_e": {"As4": 0.08, "As6": 0.08, "mean of all atoms": 0.03}, "gap_eV": {"r²SCAN+rVV10": 1.23, "HSE06-D3(BJ)": 1.66}, "band_edges_from_the_vacuum_eV": {"r²SCAN+rVV10": {"highest_filled": -5.29, "lowest_empty": -4.06}, "HSE06-D3(BJ)": {"highest_filled": -5.5, "lowest_empty": -3.84}}, "dipole_e_Å": -0.42}, {"state": "the arriving gas", "is": "a molecule of PC₄H₁₁", "lengths_Å": {"P75–H89": 1.42}, "stiff_vibrations_per_cm": [2367, 2375], "bonded_neighbours_Å": {"P75": "H90 1.42, H89 1.42, C76 1.88", "H89": "P75 1.42"}, "loewdin_charges_e": {"P75": 0.2, "H89": 0.01, "mean of all atoms": 0.03}, "homo_lumo_gap_eV": {"r²SCAN+rVV10": 5.8, "HSE06-D3(BJ)": 6.06}}, {"state": "the adsorbed complex", "is": "a minimum off the path, the lowest that was found with the gas whole, which may lie at another site", "energy_eV": -0.49, "lengths_Å": {"P75–H89": 1.42, "P75–As6": 3.57, "P75–As13": 3.79}, "stiff_vibrations_per_cm": [2358, 2368], "bonded_neighbours_Å": {"As6": "As12 2.50, As14 2.50, As4 2.57", "As13": "Ga15 2.45, Ga21 2.45, As5 2.47", "P75": "H90 1.42, H89 1.42, C76 1.88", "H89": "P75 1.42"}, "loewdin_charges_e": {"As6": 0.09, "As13": -0.08, "P75": 0.21, "H89": 0.02, "mean of all atoms": 0.03}, "gap_eV": {"r²SCAN+rVV10": 1.2, "HSE06-D3(BJ)": 1.64}, "dipole_e_Å": -0.19}, {"state": "the path's start", "is": "a minimum", "energy_eV": -0.44, "lengths_Å": {"P75–As4": 3.54, "H89–As6": 3.47, "P75–H89": 1.42, "As4–As6": 2.57}}, {"state": "the saddle", "is": "a saddle", "energy_eV": 1.45, "lengths_Å": {"P75–As4": 2.52, "H89–As6": 1.66, "P75–H89": 1.92, "As4–As6": 2.52}, "angles_deg": {"H89–P75–As4": 82, "As6–As4–P75": 74, "P75–H89–As6": 116, "As4–As6–H89": 87}, "imaginary_wavenumber_per_cm": 534, "stiff_vibrations_per_cm": [1360, 2362], "bonded_neighbours_Å": {"As4": "As11 2.51, As6 2.52, As10 2.98, P75 2.52", "As6": "H89 1.66, As14 2.47, As4 2.52, As12 2.57", "P75": "H90 1.42, C76 1.91, As4 2.52", "H89": "As6 1.66"}, "loewdin_charges_e": {"As4": 0.15, "As6": 0.22, "P75": 0.17, "H89": 0.06, "mean of all atoms": 0.03}, "gap_eV": {"r²SCAN+rVV10": 0.9, "HSE06-D3(BJ)": 1.27}, "dipole_e_Å": 0.21}, {"state": "the path's end", "is": "a minimum", "energy_eV": 0.92, "lengths_Å": {"P75–As4": 2.39, "H89–As6": 1.51, "P75–H89": 3.3, "As4–As6": 2.51}, "stiff_vibrations_per_cm": [2170, 2319], "bonded_neighbours_Å": {"As4": "P75 2.39, As6 2.51, As11 2.54", "As6": "H89 1.51, As14 2.47, As4 2.51, As12 2.53", "P75": "H90 1.43, C76 1.90, As4 2.39", "H89": "As6 1.51"}, "loewdin_charges_e": {"As4": 0.15, "As6": 0.3, "P75": 0.14, "H89": 0.06, "mean of all atoms": 0.03}, "gap_eV": {"r²SCAN+rVV10": 0.73, "HSE06-D3(BJ)": 1.14}, "dipole_e_Å": 0.1, "other_bonds_since_the_reactants": "As4–As10 parted"}]}, "structures": {"about": "Positions in Å of the reacting groups and the atoms that hold them, with the vacuum along +z. The slab is periodic in its plane, so two bonded atoms may be printed a cell apart. The minima and saddles are r²SCAN+rVV10's.", "the path's start": "As4 6.21 6.19 16.74; As6 8.03 8.00 16.76; As10 7.17 4.41 15.27; As11 4.41 7.17 15.31; As12 9.81 7.06 15.27; As14 7.06 9.81 15.32; P75 6.14 8.58 19.35; C76 4.91 8.87 20.75; C77 3.92 7.70 20.73; H78 3.17 7.85 21.51; H79 3.40 7.64 19.77; H80 4.42 6.75 20.91; C81 5.63 8.92 22.10; H82 4.90 9.08 22.90; H83 6.16 7.99 22.31; H84 6.35 9.74 22.13; C85 4.18 10.19 20.49; H86 3.47 10.37 21.30; H87 4.88 11.03 20.45; H88 3.63 10.16 19.55; H89 7.09 9.58 19.70; H90 6.86 7.51 19.94", "the saddle": "As4 6.09 6.58 17.13; As6 7.99 8.14 16.57; As10 7.09 4.35 15.41; As11 4.36 7.30 15.46; As12 9.87 6.99 15.25; As14 6.98 9.97 15.25; P75 6.16 8.28 18.98; C76 4.89 8.31 20.41; C77 3.93 7.14 20.26; H78 3.22 7.14 21.09; H79 3.36 7.21 19.33; H80 4.45 6.18 20.27; C81 5.69 8.18 21.71; H82 5.00 8.25 22.56; H83 6.21 7.23 21.77; H84 6.43 8.98 21.81; C85 4.13 9.64 20.41; H86 3.46 9.66 21.27; H87 4.81 10.49 20.48; H88 3.53 9.76 19.51; H89 7.76 8.80 18.07; H90 7.03 7.33 19.56", "the path's end": "As4 6.11 6.68 17.26; As6 7.97 8.15 16.45; As10 7.08 4.34 15.44; As11 4.37 7.34 15.53; As12 9.85 6.97 15.24; As14 6.96 10.06 15.24; P75 5.54 8.19 19.03; C76 4.66 6.91 20.14; C77 3.41 6.40 19.42; H78 2.85 5.74 20.09; H79 2.75 7.22 19.13; H80 3.65 5.82 18.53; C81 5.56 5.73 20.52; H82 5.01 5.06 21.18; H83 5.87 5.16 19.64; H84 6.46 6.07 21.04; C85 4.26 7.68 21.40; H86 3.73 7.01 22.08; H87 5.13 8.07 21.92; H88 3.60 8.52 21.16; H89 8.54 8.69 17.74; H90 6.85 7.99 19.57"}, "notes_on_the_results": {"doubts": ["By the path's end, As4–As10 parted too. The equation doesn't show that, and the energies include it."]}, "run_times": ["relaxations with the learned potential PET-MAD and D3(BJ) (74 atoms): 26 s on 8 vCPUs (AMD EPYC).", "search for the step's paths with the learned potential PET-MAD and D3(BJ) (90 atoms): 570 s on 16 vCPUs (Intel Xeon).", "r²SCAN+rVV10 relaxation in our DFT code, with the learned potential PET-MAD choosing the steps, 7 runs (74 to 90 atoms): 59 to 247 s each on 16 vCPUs (AMD EPYC, Intel Xeon).", "r²SCAN+rVV10 single point in our DFT code, with a search for lower electronic states, 10 runs (74 to 90 atoms): 150 to 605 s each on 16 vCPUs (AMD EPYC, Intel Xeon).", "r²SCAN+rVV10 relaxation of a molecule in our DFT code, with the learned potential PET-MAD choosing the steps (16 atoms): 19 s on 8 vCPUs (AMD EPYC).", "r²SCAN+rVV10 single point of a molecule in our DFT code, with a search for lower electronic states (16 atoms): 26 s on 8 vCPUs (AMD EPYC).", "r²SCAN+rVV10 search for saddles and their ends in our DFT code, with the learned potential PET-MAD choosing the steps (90 atoms): 2,103 s on 16 vCPUs (AMD EPYC).", "rev-vdW-DF2 single point of a molecule in our DFT code, with a search for lower electronic states (16 atoms): 16 s on 8 vCPUs (AMD EPYC).", "RPBE single point of a molecule in our DFT code, with a search for lower electronic states (16 atoms): 11 s on 8 vCPUs (AMD EPYC).", "HSE06-D3(BJ) single point of a molecule in our DFT code, with a search for lower electronic states (16 atoms): 23 s on 8 vCPUs (AMD EPYC).", "rev-vdW-DF2 single point in our DFT code, with a search for lower electronic states, 2 runs (74 to 90 atoms): 109 to 220 s each on 16 vCPUs (AMD EPYC, Intel Xeon).", "RPBE single point in our DFT code, with a search for lower electronic states, 2 runs (74 to 90 atoms): 70 to 123 s each on 16 vCPUs (AMD EPYC, Intel Xeon).", "HSE06-D3(BJ) single point in our DFT code, with a search for lower electronic states, 2 runs (74 to 90 atoms): 862 to 902 s each on 16 vCPUs (AMD EPYC).", "rev-vdW-DF2 single points on 3 structures in our DFT code, with a search for lower electronic states (90 atoms): 706 s on 16 vCPUs (Intel Xeon).", "RPBE single points on 3 structures in our DFT code, with a search for lower electronic states (90 atoms): 656 s on 16 vCPUs (Intel Xeon).", "HSE06-D3(BJ) single points on 3 structures in our DFT code, with a search for lower electronic states (90 atoms): 3,067 s on 16 vCPUs (Intel Xeon).", "r²SCAN+rVV10 force constants by finite differences in our DFT code, 4 runs (74 to 90 atoms): 1,008 to 3,012 s each on 16 vCPUs (AMD EPYC, Intel Xeon).", "r²SCAN+rVV10 force constants by finite differences in our DFT code (16 atoms): 73 s on 8 vCPUs (AMD EPYC).", "search for the lowest product with the learned potential PET-MAD and D3(BJ) (90 atoms): 195 s on 16 vCPUs (Intel Xeon).", "a run of our DFT code that needed more memory (90 atoms): 1,291 s on 16 vCPUs (Intel Xeon).", "ωB97M-V single point in our DFT code, with a search for lower electronic states (90 atoms): 1,742 s on 32 vCPUs (AMD EPYC)."]}